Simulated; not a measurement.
{"formula": "Tl3Er2SbS6", "space_group": "C2/m", "property": "effective masses", "method": {"name": "r²SCAN+rVV10 without spin–orbit coupling or phonons, as the bare bands' conductivity masses, averaged over each edge's carriers at 300 K", "program": "Our DFT code and BoltzTraP2 26.3.1", "known_error": "We have no test with 4f electrons in the core, and in our tests against HSE06 with spin–orbit coupling, r²SCAN's mean masses were 8% off for the electrons of 12 semiconductors and 13% off for the holes of nine, which were mostly too light."}, "notes": ["A carrier's mass is the harmonic mean over directions.", "The distance to the next band is the least at one k-point, among the states within 0.1 eV of the edge.", "Spin–orbit coupling on its heavy atoms can change the masses markedly.", "Real 4f levels, which are left out, can lie within the gap, and then take the place of a band edge.", "Coordinates of k are in the reciprocal axes of the conventional cell.", "The remaining notes are on the crystal's structure and ground state.", "Er is calculated as trivalent, with its 4f electrons held in the core, so their moment and levels are left out. Its PAW file is pslibrary's, regenerated with an added f projector that was set by agreement with VASP.", "Without spin–orbit coupling, a narrow gap in r²SCAN+rVV10 of a compound of Sb, Te, Hg or Tl can be too wide as well as too narrow.", "With spin–orbit coupling a gap in r²SCAN+rVV10 is usually too narrow, so it needn't be nearer the real one than the gap without.", "The ground state's values with spin–orbit coupling are our DFT code's without it, plus the changes that VASP finds in r²SCAN, since our DFT code can't add it with our PAW files that hold 4f electrons in the core."], "caution": "The crystal's structure or ground state is in some doubt; see the notes after the results.", "structure": {"cell": {"a": 6.874, "b": 11.912, "c": 7.76, "beta": 107.18}, "sites": [["Tl", "2a", 0, 0, 0], ["Tl", "4g", 0, 0.3331, 0], ["Er", "4h", 0, 0.1666, 0.5], ["Sb", "2d", 0, 0.5, 0.5], ["S", "4i", 0.2297, 0, 0.6997], ["S", "8j", 0.2349, 0.3315, 0.6991]], "relaxed_in": "r²SCAN+rVV10", "starting_structure": "a calculated one from the Alexandria database"}, "values": {"electron_mass_mₑ": 0.27, "electron_masses_by_direction_mₑ": {"at 6° from [10−1]": 0.16, "along [101]": 0.4, "along b": 0.43}, "electron_density_of_states_mass_mₑ": 0.37, "effective_density_of_conduction_states_at_300_K_per_cm3": 5.6e+18, "conduction_bottom_at": "zone-boundary point k = (0, 1, 0)", "distance_to_the_next_conduction_band_eV": 1.05, "hole_mass_mₑ": 0.51, "hole_masses_by_direction_mₑ": {"at 7° from the normal to the ab plane": 0.35, "across that direction": 0.66}, "hole_density_of_states_mass_mₑ": 0.52, "effective_density_of_valence_states_at_300_K_per_cm3": 9.4e+18, "valence_top_at": "zone-boundary point k = (0, 0, 0.5)", "distance_to_the_next_valence_band_eV": 0.54}, "ground_state": {"method": "r²SCAN+rVV10", "program": "our DFT code", "energy_above_hull_meV_per_atom": 11, "magnetic_order_without_4f_moments": "none"}, "notes_on_the_results": {"notes": ["The remaining notes are on the crystal's structure and ground state.", "The ground state's band edges weren't searched for again with spin–orbit coupling, so its gap with that may be too wide."]}, "run_times": {"this_property": ["Our DFT code, r²SCAN+rVV10 single point with band energies, 6 runs (12 atoms, 40 k-points): from 8 s (bands at 55 k-points) to 28 s (bands at 258 k-points) on 16 vCPUs (Intel Xeon), summing to 97 s.", "BoltzTraP2, band interpolation and Boltzmann transport (12 atoms, 3 bands, 691 irreducible k-points): 24 s on 4 vCPUs (AMD EPYC).", "Together these used 27 vCPU-minutes."]}}